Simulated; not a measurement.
{"formula": "Rb2DyHoTe4", "space_group": "P2/m", "property": "relaxed structure and formation energy", "method": {"name": "r²SCAN+rVV10", "program": "our DFT code"}, "notes": ["A learned potential took the relaxation's first steps, and DFT finished it. No distortion of lower symmetry was looked for, except any that an order of spins or orbitals brings, so the crystal may be unstable against one.", "The hull is built from a list of measured and predicted phases of these elements, in the same method. Most of those were relaxed by a learned potential and then loosely by DFT, which in a few left the potential's cell as it was.", "A label such as Rb1 counts that element's sites, in the structure's order.", "The formation energy is relative to bcc Rb, hcp Dy (taken without spin, though weak 5d moments would lower that metal by about 20 meV per atom in r²SCAN with 4f frozen), hcp Ho (taken without spin, though weak 5d moments would lower that metal by about 20 meV per atom in r²SCAN with 4f frozen) and trigonal Te.", "Our list of phases has no other structure of this formula, so none was compared.", "Dy and Ho are calculated as trivalent, with their 4f electrons held in the core, so those moments and levels are left out. Their PAW files are pslibrary's, regenerated with an added f projector that was set by agreement with VASP.", "Holding 4f in the core leaves false steps in formation energy from one lanthanide to the next. The energy above the hull mostly cancels these steps. A frozen 4f shell overstates the lanthanides' contraction. In our r²SCAN tests against measured cells, insulators' volumes were typically 2% too large with Pr or Nd and 1 to 2% too small with Dy to Tm, against 0.5% too large with Y, La or Lu.", "The gap in r²SCAN+rVV10 is typically 20 to 30% too narrow, by our tests."], "structure": {"cell": {"a": 7.737, "b": 4.467, "c": 8.818, "beta": 107.01}, "sites": [["Rb", "1a", 0, 0, 0], ["Rb", "1e", 0.5, 0.5, 0], ["Dy", "1f", 0, 0.5, 0.5], ["Ho", "1g", 0.5, 0, 0.5], ["Te", "2m", 0.2347, 0, 0.7014], ["Te", "2n", 0.2673, 0.5, 0.2991]], "relaxed_in": "r²SCAN+rVV10", "before_relaxation": {"source": "a calculated one from the Alexandria database", "space_group": "P2/m", "cell": {"a": 7.825, "b": 4.519, "c": 8.941, "beta": 106.95}, "sites": [["Rb", "1a", 0, 0, 0], ["Rb", "1e", 0.5, 0.5, 0], ["Dy", "1f", 0, 0.5, 0.5], ["Ho", "1g", 0.5, 0, 0.5], ["Te", "2m", 0.2337, 0, 0.6989], ["Te", "2n", 0.2681, 0.5, 0.3015]]}}, "values": {"formation_energy_eV_per_atom": -1.646, "energy_above_hull_meV_per_atom": 0, "band_gap_eV": 1.58, "gap_is_direct": true, "least_direct_gap_eV": 1.58, "density_g_per_cm3": 5.75, "volume_Å3_per_atom": 36.43, "magnetic_order_without_4f_moments": "none", "dimensions_of_bonding": 3, "is_polar": false, "nearest_neighbours_Å": {"Ho–Te": 3.08, "Dy–Te": 3.09, "Rb–Te": 3.6}, "neighbours": {"Rb1": "6 Te at 3.61 Å [RbTe₆ octahedron, angles 76 to 104°]", "Rb2": "6 Te at 3.60 Å [RbTe₆ octahedron, angles 76 to 104°]", "Dy": "6 Te at 3.09 Å [DyTe₆ octahedron]", "Ho": "6 Te at 3.08 Å [HoTe₆ octahedron]", "Te1": "1 Ho at 3.08 Å, 2 Dy at 3.09 Å and 3 Rb (2 at 3.60 and 1 at 3.61 Å)", "Te2": "2 Ho at 3.08 Å, 1 Dy at 3.09 Å and 3 Rb (1 at 3.60 and 2 at 3.61 Å)"}, "lowest_mixture_of_other_formulas": [{"formula": "RbDyTe2", "space_group": "R-3m", "share_of_atoms": 0.5, "formation_energy_eV_per_atom": -1.65, "structure_is_by_analogy": true}, {"formula": "RbHoTe2", "space_group": "R-3m", "share_of_atoms": 0.5, "formation_energy_eV_per_atom": -1.641, "structure_is_by_analogy": true}], "energy_above_that_mixture_meV_per_atom": 0}, "notes_on_the_results": {"notes": ["Through its 6 Te, Dy shares edges with 2 Dy and 4 Ho. Through its 6 Te, Ho shares edges with 4 Dy and 2 Ho. That count leaves out Rb.", "No moments survive from a start with parallel spins.", "The band gap is direct, at Γ. The conduction bands are as low at the zone-boundary point k = (0.5, 0.5, −0.5), to within 0.01 eV. The calculation leaves out spin–orbit coupling, which may narrow its gap. In our tests on 257 tellurides, it took 0.2 eV off the gap in the median, and up to 0.6. Here k is in the reciprocal axes of the conventional cell.", "A further run with spin–orbit coupling gave no result, since in it the electrons did not reach self-consistency."], "on_the_method": {"known_error": "On compounds with a large volume per atom in our tests, it missed measured formation enthalpies by 0.06 eV per atom and volumes by 1.7% on average. Its competing phases and elements may have used any of our builds. Put on one zero, their energies agreed within 0.13 meV per atom in nine of ten, but about one magnetic run in fifty ended in another state."}}, "run_times": {"relaxation_and_ground_state": ["The learned potential PET-OMat, first guess at the structure, which DFT may not use (8 atoms): 11 s on 4 vCPUs (AMD EPYC).", "Our DFT code, r²SCAN+rVV10 single point (8 atoms, 32 k-points, spin-polarised): 25 s on 4 vCPUs (Intel Xeon).", "Our DFT code, r²SCAN+rVV10 relaxation (8 atoms, 32 k-points, 5 steps): 20 s on 4 vCPUs (Intel Xeon).", "Our DFT code, r²SCAN+rVV10 relaxation (8 atoms, 140 k-points, 4 steps): 7 s on 16 vCPUs (AMD EPYC).", "Our DFT code, r²SCAN+rVV10 single point with band energies (8 atoms, 32 k-points, bands at 96 k-points): 5 s on 16 vCPUs (AMD EPYC).", "Our DFT code, r²SCAN+rVV10 single point with band energies (8 atoms, 32 k-points, bands at 21 k-points): 25 s on 4 vCPUs (Intel Xeon)."]}}